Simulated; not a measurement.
{"formula": "Li2PbSiSe4", "space_group": "Cm", "property": "band gap", "method": {"name": "HSE06, without phonons or spin–orbit coupling, but for the values that name the coupling", "program": "dft", "known_error": "In our tests on 56 compounds of Tl, Pb or Bi, HSE06 without spin–orbit coupling missed the measured gap by 0.5 eV on average, and was usually too wide."}, "notes": ["HSE06's band edges were sought on its k-mesh, at points where the ground state's bands lie at or near their edges, and where its own levels pointed to a narrower gap. So a place that symmetry doesn't fix is usually taken from those bands, and is only rough.", "The change that spin–orbit coupling makes to the gap is from HSE06 made self-consistent with it.", "In our tests on 16 gaps under 4 eV, HSE06 with the coupling was 0.2 eV narrower than measured on average, and it can be 1 eV narrower in an ionic crystal.", "Coordinates of k are in the reciprocal axes of the conventional cell."], "values": {"band_gap_eV": 2.44, "gap_type": "indirect", "valence_top_at": "zone-boundary point k = (1, 0, −0.5)", "conduction_bottom_at": "near k = (0.64, 0, −0.55)", "least_direct_gap_eV": 2.54, "least_direct_gap_at": "near k = (0.2, 0.7, −0.45)", "band_gap_with_spin_orbit_eV": 1.69, "least_direct_gap_with_spin_orbit_eV": 1.76}, "structure": {"cell": {"a": 8.153, "b": 9.628, "c": 6.296, "beta": 129.84}, "sites": [["Li", "4b", 0, 0.2497, 0], ["Pb", "2a", 0.0249, 0, 0.5332], ["Si", "2a", 0.4956, 0, 0.4906], ["Se", "2a", 0.1455, 0, 0.098], ["Se", "2a", 0.5162, 0, 0.8688], ["Se", "4b", 0.1593, 0.3061, 0.4999]], "relaxed_in": "r²SCAN", "starting_structure": "a calculated one from the Open Quantum Materials Database"}, "ground_state": {"method": "r²SCAN", "program": "dft", "energy_above_hull_meV_per_atom": 6, "band_gap_eV": 2.05, "band_gap_with_spin_orbit_eV": 1.32, "magnetic_order": "none"}, "run_times": {"this_property": ["HSE06 single point with band energies, 2 runs (8 atoms): 15 s (60 k-points, bands at 8 k-points) and 16 s (3×3×3 k-mesh, bands at 4 k-points) on 16 vCPUs.", "HSE06+SOC single point with band energies (8 atoms, 3×3×3 k-mesh, bands at 4 k-points): 2.4 min on 16 vCPUs (Intel Xeon).", "Together these used 46 vCPU-minutes."]}}